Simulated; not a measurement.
{"formula": "InAlRuO6", "space_group": "P-31c", "property": "lattice thermal conductivity", "of": {"temperature_K": 300}, "method": {"name": "the phonons' Boltzmann equation with three-phonon, four-phonon and isotope scattering but none by electrons or spins, and wave-like tunnelling between branches, on forces from r²SCAN", "program": "The DFT code, phono3py 4.13 and FourPhonon 1.3, with our own scripts for the force constants", "known_error": "In our test on six metals, against the lattice's part in published calculations that have the electrons' scattering, three came within 15% and three were about 2 to 4 times too high, and four carbides and nitrides that we checked for their high values were 4 to 9 times too high."}, "notes": ["The crystal is taken as perfectly ordered, and any mixing of its elements on one kind of site, as in a solid solution, would usually lower the conductivity, and greatly if their masses differ widely.", "The conductivity is a mean over directions, for the perfect lattice as it is at 0 K, whether or not that survives to this temperature.", "The force constants were fitted to the forces in 78 randomly displaced supercells, without the long-range forces of Born charges, which need a gap.", "The forces are those of the ferromagnetic state that was calculated, at 0 K. Heat that the spins carry is left out, and so is their scattering of phonons. That scattering would lower the lattice's part, above all where the spins are disordered.", "In r²SCAN the crystal has no gap, or one of under 0.1 eV. Heat that electrons carry, which is most of a good metal's, is left out, and so is their scattering of phonons. In our test, InAs, InSb and black phosphorus, whose calculated gaps are under 0.1 eV, came within 13% of their measured conductivities. Cu, TiC and θ-TaN came within 15% of the lattice's part in published calculations that have that scattering, but W was 4 times as high. Al was about 2 to 3.5 times as high as published even without it. TiN, HfN, TaC and NbC, which were checked for their high values, were 4 to 9 times as high as published lattice parts.", "The strongest bonds set the cubic forces' share, which says little of a loosely held atom.", "The carriers' medians are weighted by the heat that each mode carries, and that of the free path needn't be the product of the other two. These medians follow whichever modes still carry the heat, so more scattering can raise them.", "Branches are counted from the lowest at each wavevector.", "The phonons' mesh has 405 wavevectors, and a listed mode's share of the heat is that of all its equivalent wavevectors together. The modes nearest Γ also stand for the longer waves that the mesh misses, so their shares, and those of the lowest frequencies, depend on the mesh.", "Tunnelling between branches is in the conductivity, and is left out of the shares of the heat and of the medians.", "The heat capacity and the diffusivity too are the vibrations' alone.", "The supercells' electrons are smeared by 0.2 eV, which weakens any anomaly that comes from the Fermi surface.", "Wavevectors q are in the reciprocal axes of the conventional cell.", "The remaining notes are on the crystal's structure and ground state.", "Without a U, r²SCAN can turn an insulating oxide or halide with moments into a metal.", "r²SCAN can give a metal moments that are too large, or that the real one lacks, and can choose the wrong order."], "caution": "The crystal's structure or ground state is in some doubt; see the notes after the results.", "values": {"conductivity_W_per_m_K": 9.5, "conductivity_by_axis_W_per_m_K": {"a": 10, "b": 10, "c": 8.3}, "isotopically_pure_conductivity_W_per_m_K": 9.5, "conductivity_in_100_nm_grains_W_per_m_K": 5.9, "conductivity_by_axis_within_one_100_nm_grain_W_per_m_K": {"a": 6.3, "b": 6.3, "c": 5.2}, "frequency_below_which_heat_is_carried_in_100_nm_grains_cm-1": {"50%": 98, "90%": 226}, "percent_of_heat_by_the_lowest_three_branches_in_100_nm_grains": 58, "lattice_thermal_diffusivity_mm2_per_s": 3.4, "isochoric_heat_capacity_MJ_per_m3_K": 2.8, "heat_carriers": {"median_free_path_nm": 46, "median_speed_km_per_s": 3.3, "median_lifetime_ps": 13, "percent_of_heat_capacity_that_carries_half_the_heat": 0.83}, "frequency_below_which_heat_is_carried_cm-1": {"50%": 78, "90%": 168}, "percent_of_heat_by_frequency_cm-1": {"0 to 50": 22, "50 to 100": 43, "100 to 150": 21, "150 to 200": 5, "200 to 250": 3, "250 to 300": 1, "over 300": 4}, "percent_of_heat_by_branch": {"1": 23, "2": 20, "3": 28, "4": 5, "5": 7, "6": 3, "7 to 54": 14}, "modes_that_carry_the_most_heat": [{"branch": 3, "at": "q = (1/9, 0, 0)", "equivalent_wavevectors": 6, "frequency_cm-1": 64, "speed_km_per_s": 7.1, "lifetime_ps": 29, "percent_of_heat": 9.4}, {"branch": 1, "at": "q = (1/9, 0, 1/5)", "equivalent_wavevectors": 12, "frequency_cm-1": 40, "speed_km_per_s": 3.3, "lifetime_ps": 64, "percent_of_heat": 7.4}, {"branch": 3, "at": "q = (1/9, 0, 1/5)", "equivalent_wavevectors": 12, "frequency_cm-1": 78, "speed_km_per_s": 6.7, "lifetime_ps": 14, "percent_of_heat": 6.5}, {"branch": 3, "at": "q = (0, 0, 1/5)", "equivalent_wavevectors": 2, "frequency_cm-1": 45, "speed_km_per_s": 5.9, "lifetime_ps": 64, "percent_of_heat": 4.4}, {"branch": 2, "at": "q = (1/9, 0, 1/5)", "equivalent_wavevectors": 12, "frequency_cm-1": 44, "speed_km_per_s": 3.8, "lifetime_ps": 26, "percent_of_heat": 4.0}, {"branch": 1, "at": "q = (1/9, 0, 0)", "equivalent_wavevectors": 6, "frequency_cm-1": 32, "speed_km_per_s": 3.7, "lifetime_ps": 31, "percent_of_heat": 2.7}, {"branch": 2, "at": "q = (1/9, 0, 0)", "equivalent_wavevectors": 6, "frequency_cm-1": 36, "speed_km_per_s": 4.1, "lifetime_ps": 24, "percent_of_heat": 2.6}, {"branch": 5, "at": "q = (1/9, 0, 2/5)", "equivalent_wavevectors": 12, "frequency_cm-1": 106, "speed_km_per_s": 5.7, "lifetime_ps": 7.7, "percent_of_heat": 2.1}], "heat_capacity_weighted_anharmonic_linewidth_percent_of_frequency": 1.4, "cubic_forces_at_classical_thermal_displacements_percent_of_harmonic": 15, "four_phonon_percent_of_heat_carrying_phonons_scattering": 4, "tunnelling_percent_of_conductivity": 4}, "structure": {"cell": {"a": 4.969, "c": 9.088}, "sites": [["In", "2b", 0, 0, 0], ["Al", "2c", "1/3", "2/3", 0.25], ["Ru", "2d", "2/3", "1/3", 0.25], ["O", "12i", 0.0039, 0.3612, 0.137]], "relaxed_in": "r²SCAN", "starting_structure": "a calculated one from the Alexandria database"}, "ground_state": {"method": "r²SCAN", "program": "dft", "energy_above_hull_meV_per_atom": 50, "magnetic_order": "ferromagnetic"}, "notes_on_the_results": {"notes": ["The conductivity would be 4% higher without four-phonon scattering, and unchanged in the relaxation-time approximation.", "Our own correction for the longest sound waves, which phono3py's mesh samples poorly, gives 15% of the conductivity.", "The grains' walls are taken to scatter every phonon. The conductivity in grains includes 0.36 W/(m K) of tunnelling, which was calculated again with the walls' scattering added to the modes' widths. The values by axis within one grain include tunnelling.", "Tunnelling isn't calculated again for the mean values without four-phonon scattering and with one isotope of each element, but is held at 0.35 W/(m K).", "By the fitted force constants, the lowest optical mode at Γ is 119 cm⁻¹, moving the atoms mostly perpendicular to c, with 47% of its kinetic energy on Ru, 40% on O and 13% on Al; and the lowest mode of the waves that double the cell, at A, is 67 cm⁻¹, moving the atoms mostly perpendicular to c, with 33% of its kinetic energy on In, 30% on Ru and 28% on O. A mode can be low because its atoms are heavy, so these shares needn't show which atom is held most loosely.", "A separate calculation of its harmonic spectrum, by frozen waves, found no imaginary mode at its own wavevectors.", "The remaining notes are on the crystal's structure and ground state.", "The Ru ions lie on a symmetry axis and, by a rough count from the net moment, may have their d level partly filled. Uniform strains that split it led to no clearly lower state, but no run started from a Jahn–Teller distortion that alternates from ion to ion. So r²SCAN could have missed a gap that needs such a distortion, or an order of the orbitals or charges.", "The ground state leaves out spin–orbit coupling, which is strong on Ru, and can change or remove the moments, and with them the order and any gap."]}, "run_times": {"this_property": ["Drawing of randomly displaced supercells: 2 s on 4 vCPUs (AMD EPYC).", "r²SCAN single point, 82 runs (spin-polarised): from 23 s (54 atoms, 30 k-points) to 4.8 min (90 atoms, 48 k-points) on 16 vCPUs, summing to 2.0 h.", "phono3py and FourPhonon, phonon Boltzmann transport with three-phonon scattering and randomly sampled four-phonon processes, after a fit of force constants to given forces (18 atoms, 405 three-phonon q-points): 3.0 min on 16 vCPUs (AMD EPYC).", "Together these used 33 vCPU-hours."]}}